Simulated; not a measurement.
{"formula": "Cs4TlI5", "space_group": "I4", "property": "orbital make-up of the electronic states", "method": {"name": "r²SCAN+rVV10, with Löwdin's projections of the states", "program": "our DFT code", "known_error": "In our tests on 61 crystals, our DFT code and VASP agreed within 0.05 eV on a centre and 1 point on a share nine times in ten, but another choice of orbitals often changes a share by 10 to 60% of itself, and typically moves a centre by 0.1 eV, or by 0.3 for an early metal's d and 0.7 for a metal's p."}, "notes": ["Our DFT code projects the states on free atoms' orbitals, made orthogonal by Löwdin's method, and our own script averages over energy, so counts and shares are approximate.", "A shell's centre is the mean energy of the middle 80% of its filled states, over all its element's atoms, and its marks are the means around their 10% and 90% points. Its count includes its share of the bonds, so a formally empty shell has one too.", "Energies are from the valence-band top, and states are counted down to −17 eV. A shell may have gaps between its marks, so its centre is a mean and needn't be a level. Weight in a distant band can pull a mark far out, and the centre too.", "The shares of the highest filled and the lowest empty state are means over any states that are degenerate with them. Those within 0.3 eV can differ, since a flatter band nearby can outweigh that state.", "The rest of the states lies in shells that aren't named, such as most elements' outer s, or in no orbital, as between the atoms. Most metals' empty p shells aren't projected on, so their neighbours' counts and shares take in part of that weight.", "The empty d shell of Cs isn't projected on, so the other atoms' shares take in part of that weight.", "These states are calculated without spin–orbit coupling, which would split Cs 5p, I 5p and Tl 6p.", "The remaining notes are on the crystal's structure and ground state.", "Without spin–orbit coupling, the gap in r²SCAN+rVV10 of a halide of Tl or Pb is typically about 10% too narrow.", "With spin–orbit coupling a gap in r²SCAN+rVV10 is usually too narrow, so it needn't be nearer the real one than the gap without."], "structure": {"cell": {"a": 11.886, "c": 7.568}, "sites": [["Cs", "8c", 0.0941, 0.3003, 0], ["Tl", "2a", 0, 0, 0.4955], ["I", "2a", 0, 0, 0.0388], ["I", "8c", 0.0958, 0.2834, 0.5001]], "relaxed_in": "r²SCAN+rVV10", "starting_structure": "a calculated one from the Alexandria database"}, "values": {"filled_shells": {"Cs 5p": {"electrons_per_atom": 6.0, "centre_eV": -7.22, "lower_mark_eV": -7.3, "upper_mark_eV": -7.1}, "Tl 6s": {"electrons_per_atom": 2.0, "centre_eV": -3.7, "lower_mark_eV": -4.2, "upper_mark_eV": -0.1}, "Tl 6p": {"electrons_per_atom": 0.9, "centre_eV": null, "lower_mark_eV": null, "upper_mark_eV": -0.9}, "I 5p": {"electrons_per_atom": 5.7, "centre_eV": -0.78, "lower_mark_eV": -1.2, "upper_mark_eV": -0.4}}, "shares_within_0.3_eV_of_the_valence_band_top_percent": {"I 5p": 79, "Tl 6s": 17, "Tl 6p": 1, "the rest": 3}, "shares_within_0.3_eV_of_the_conduction_band_bottom_percent": {"Tl 6p": 82, "I 5p": 6, "the rest": 12}, "shares_of_the_highest_filled_state_percent": {"I 5p": 77, "Tl 6s": 21, "the rest": 2}, "shares_of_the_lowest_empty_state_percent": {"Tl 6p": 85, "I 5p": 4, "the rest": 11}}, "ground_state": {"method": "r²SCAN+rVV10", "program": "our DFT code", "energy_above_hull_meV_per_atom": 49, "magnetic_order": "none"}, "notes_on_the_results": {"notes": ["Part of Tl 6p lies far down, among the s bands, which pull its lower mark down to −11.0 eV, and can pull its centre too, which comes out at −2.28 eV, so neither is given as a value.", "The highest energy at which Cs 5p holds most of the states is −7.10 eV, and the next band begins 2.85 eV above that."]}, "run_times": {"this_property": ["Our DFT code, r²SCAN+rVV10 single point with density of states (10 atoms, 4×4×4 k-mesh, 9×9×9 k-mesh for the density of states): 2.0 min on 16 vCPUs (Intel Xeon)."]}}